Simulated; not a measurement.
{"formula": "Ba4B2ON4", "space_group": "Cmce", "property": "point defect", "of": {"defect": "Ba vacancy", "site": ["Ba", "8f", 0, 0.1936, 0.3065]}, "method": {"name": "r²SCAN supercell at one k-point, searched from several starting structures in PBEsol, corrected for its size, and set against HSE06's band edges", "program": "VASP 6.6.1, with our DFT code for the band edges and the permittivity, our DFT code for the search for higher spins, and pydefect 0.10.1 for the correction"}, "notes": ["The remaining notes are on the crystal's structure and ground state.", "The gap in r²SCAN is typically 20 to 30% too narrow, by our tests."], "caution": "Some of these results are doubtful; see the notes after them.", "values": {"host_band_gap_eV": 4.0, "stable_charges": null, "transition_levels": [{"charges": "+4/+3", "above_valence_band_eV": 0.37, "below_conduction_band_eV": 3.64}, {"charges": "+3/+2", "above_valence_band_eV": null, "below_conduction_band_eV": null}, {"charges": "+2/+1", "above_valence_band_eV": null, "below_conduction_band_eV": null}, {"charges": "+1/0", "above_valence_band_eV": null, "below_conduction_band_eV": null}, {"charges": "0/-2", "above_valence_band_eV": null, "below_conduction_band_eV": null}], "formation_energy_with_fermi_level_at_valence_band_top_eV": {"+4": 2.01, "+3": 2.38, "+2": null, "+1": 3.3, "0": null, "-2": 6.22}, "formation_energy_with_fermi_level_in_mid_gap_eV": 2.22, "growth_for_these_energies": {"favours_the_defect": "most", "chemical_potentials_from_elements_at_0_K_eV": {"Ba": -1.02}, "in_equilibrium_with": ["N₂ gas at 1000 K and 1 bar", "solid Ba₃B₂N₄ from the Materials Project", "solid BaBON (structure by analogy)"]}, "opposite_growth": {"chemical_potentials_from_elements_at_0_K_eV": {"Ba": -0.04}, "in_equilibrium_with": ["solid Ba₃B₂N₄ from the Materials Project", "solid Ba₂O from our own calculations"], "adds_to_formation_energy_eV": 0.98}, "unpaired_electrons": {"+4": 0, "+3": 1, "+2": null, "+1": 1, "0": 0, "-2": 0}}, "structure": {"cell": {"a": 15.813, "b": 7.295, "c": 7.323}, "sites": [["Ba", "8d", 0.1741, 0, 0], ["Ba", "8f", 0, 0.1936, 0.3065], ["B", "8d", 0.3623, 0, 0], ["O", "4a", 0, 0, 0], ["N", "16g", 0.1342, 0.13, 0.6289]], "relaxed_in": "r²SCAN", "starting_structure": "a measured one from the Crystallography Open Database"}, "ground_state": {"method": "r²SCAN", "program": "our DFT code", "energy_above_hull_meV_per_atom": 0, "magnetic_order": "none"}, "notes_on_the_results": {"notes": ["Charges from +4 to −2 were calculated, in a supercell of 66 atoms whose images lie 10.3 Å apart. There, at one mean-value k-point, away from Γ, VASP relaxed 36 defect structures with PBEsol, and then, with r²SCAN, the best at each charge that the defect held. A relaxation stops, often at its first step in the second functional, once it is predicted to gain under 4 meV more in the first or 8 meV in the second, and that gain is counted. One that runs out of steps may have up to 50 meV left. The size correction (after Kumagai and Oba) uses a static permittivity of 16.3 to 18.0 by axis. Of two sites it is on the one that is lowest at a charge of −2, by 0.25 eV in PBEsol. Its other charges were started only there, and on another site its levels may differ.", "Aligned by the mean electrostatic potential, HSE06's valence-band top lies 0.53 eV below r²SCAN's, and its conduction-band bottom 0.27 eV above r²SCAN's, whose gap is 3.20 eV with the supercell's settings. Unless it is said below, a deep level stays put while those edges move, so its depth changes by that edge's shift.", "At a charge of −2, its 2 nearest O (at first 2.65 Å away) move about 0.1 Å outwards, its 6 nearest N (at first 2.80 to 3.21 Å away) move by 0.1 to 0.4 Å outwards, and its 2 nearest B (at first 2.96 Å away) move by under 0.05 Å on average. At a charge of +1, with one unpaired electron and 89% of the atoms' spin on two N, one B atom nearby moves 1.8 Å, and then has 3 N at 1.38 to 1.45 Å, and two N have formed a bond of 1.47 Å. At a charge of +3, with one unpaired electron and 55% of the atoms' spin on one N, one N atom nearby moves 3.4 Å, into the empty site, and then has 1 O at 1.36 Å, 1 N at 1.37 Å and 1 B at 1.62 Å, while one other N atom moves 2.1 Å. At a charge of +4, one N atom nearby moves 3.3 Å, into the empty site, and then has 1 O at 1.30 Å and 1 N at 1.30 Å, while one other N atom moves 2.0 Å.", "At a charge of +2 it or the atoms near it can rearrange, but the best such structure that was found seems to miss being stable by 0.44 eV (which isn't settled) where it comes nearest: one B atom nearby moves 2.3 Å, and then has 3 N at 1.35 to 1.47 Å, and two N have formed a bond of 1.33 Å.", "Where a closed shell's last filled and first empty orbitals lay close in energy and were at least partly localised, our DFT code relaxed it in r²SCAN both without spin and as a triplet. For the charge of +2, where they lay 0.26 eV apart, the triplet lies 0.32 eV higher than the closed shell once the spread carriers have moved with the band edges (0.21 eV lower before). So the spin at +2 is unsure in r²SCAN. No state with opposed spins and no net moment was sought.", "For the charge of +2 the higher spin is passed over only for how its spread carriers are counted. With the true, wider gap the defect might hold them otherwise than in r²SCAN, and that spin might then be the lower. So the energy at a charge of +2 turns on that, and isn't settled.", "The following capture's numbers are only for information, and aren't settled, since the energy of one of its two charges isn't. At a charge of +3 the defect can capture an electron from the conduction-band bottom, which frees 3.10 eV. The atoms then rearrange, by 18.6 amu^½ Å in mass-weighted distance, and give 1.61 eV to phonons, so the emission peaks at 1.49 eV. Of that relaxation, 0.19 eV is the correction for the cell's size, mostly for the ions' polarisation beyond it. The motion and its forces are only those within the cell. An atom moves by 1.5 Å or more, so that distance is too long if a like site lies nearer. By the forces that set off that motion, the phonons' mean energy is 58 meV, and so the Huang–Rhys factor is 28. That makes the band 0.72 eV wide at half its height in the cold, and 0.80 eV at 300 K. The two states' parabolas cross 0.35 eV up, which is the classical barrier to capture without light. Any error in HSE06's gap passes into these energies. This capture is at the level (+3/+2), 0.90 eV above the valence-band top and 3.10 eV below the conduction-band bottom. That isn't among the levels above, since the state at a charge of +2 seems to miss being stable by 0.44 eV (which isn't settled) where it comes nearest. In that state, one B atom nearby moves 2.3 Å, and then has 3 N at 1.35 to 1.47 Å, and two N have formed a bond of 1.33 Å.", "At a charge of +4 and 0 at least one starting structure didn't settle, or rearranged the whole cell, and is left out. At a charge of 0 or above, the vacancy's holes can bond the anions around it in many ways. So further starting structures brought those anions together, or moved one towards the empty site. The most promising new structures, if any, were also relaxed in r²SCAN, and count where it finds them clearly lower. A still lower one isn't ruled out.", "The closed shell at a charge of +2 came out unstable beside a stable open one, from whose structure it wasn't started. So a lower form or spin of it may have been missed, and its energy and levels aren't settled. The closed shell at a charge of 0 came out unstable beside a stable open one, from whose structure it wasn't started. So a lower form or spin of it may have been missed, and its energy and levels aren't settled.", "These numbers aren't settled, and are only for information. The charges that came out stable are +4, +3, +1 and −2. With the Fermi level at the valence-band top, the formation energy came out at 3.28 eV at a charge of +2 and 5.38 eV at 0. Counted from the valence-band top, the runs put the level (+3/+1) at 0.46 eV and the level (+1/−2) at 0.97 eV.", "With the Fermi level at the valence-band top, the formation energy is 5.39 eV at a charge of −1. By these runs that charge is never stable.", "N₂ and O₂ are taken as no richer than at 1000 K and 1 bar, and all else is at 0 K. With the Fermi level less than 0.89 eV below the conduction-band bottom its energy is below zero, so it would form until it had pushed the Fermi level back.", "The level (+4/+3) lies inside r²SCAN's own valence band, and would leave the gap if it moved with that edge to HSE06's. By this method, the last hole at a charge of +4 and +2 is bound hardly more deeply, if at all, than one that traps itself in the perfect crystal, which gains 0.25 eV with its self-interaction avoided. So it may belong or pass to the host, and those charges may not be stable. Its structure at a charge of 0 isn't described here, and may differ by bonds that are broken or made. At a charge of +3 it has in effect become N on Ba's site beside a vacancy of N. No barrier to that change was calculated, so a plain vacancy may persist, with other levels. Only the nearest neighbours are listed, so longer bonds may be left out. HSE06 often makes so wide a gap too narrow, by a few tenths of an eV or, in the widest, by over 2 eV, so levels may lie further from one edge or both than is given, and one just inside the true gap may be missed. The edges' error also passes into the formation energies of charged states, and of those with a shallow or localised carrier."], "on_the_method": {"known_error": "This sort of defect wasn't checked systematically, but donors' levels deeper than 0.1 eV were 0.4 eV from measured ones on average, and anion vacancies' 0.6 eV; formation energies were 0.5 eV off for Schottky and Frenkel pairs, nearly all in halides, and a like calculation of neutral oxygen vacancies was 0.8 eV off."}}, "run_times": {"this_property": ["Our DFT code, r²SCAN single point (22 atoms, 36 k-points): 8 s on 4 vCPUs (AMD EPYC).", "Our DFT code, HSE06 single point with band energies, 2 runs (22 atoms, 3×3×3 k-mesh): 55 s (bands at 1 k-point) and 2.9 min (bands at 2 k-points) on 16 vCPUs.", "Our DFT code, r²SCAN single point with band energies (22 atoms, 48 k-points, bands at 4 k-points): 15 s on 4 vCPUs (AMD EPYC).", "Our DFT code, r²SCAN DFPT Γ-point phonons, permittivity and Born charges with their ground state (22 atoms, 36 k-points, further k-points of its own for the field's response): 55 s on 16 vCPUs (AMD EPYC).", "pydefect, finite-size charge corrections, 48 runs: 1 to 9 s each on 4 vCPUs, summing to 2.3 min.", "Our DFT code, r²SCAN relaxation of a supercell's atoms, to compare its spins, 2 runs (65 atoms, 1 k-point): 6.0 min (4 steps) and 7.6 min (spin-polarised, 7 steps) on 4 vCPUs (Intel Xeon).", "Its runs, timed or not, include those on the perfect crystal, and any on an element, but not those behind its hull of competing phases."]}}